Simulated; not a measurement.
{"material": "amorphous Ge₂₆Te₃₉Se₃₅", "family": "selector and phase-change alloys", "design": {"base": "Ge", "second": "Se", "second_percent": 35, "third": "Te", "third_percent": 39, "fourth": null, "fourth_percent": 0}, "nominal_atomic_percent": {"Ge": 26.0, "Se": 35.0, "Te": 39.0}, "method": "One cell of this glass, which learned potentials quenched from the melt and DFT then relaxed. One cell's values scatter about the glass's. The melts were cooled under a load, which was chosen to bring six trial glasses near their measured densities. So fast a quench leaves more disorder than a real glass has, and the composition may really crystallise or unmix. VASP then calculated the cells in r²SCAN+rVV10 at one k-point, without spin. A cell counts as relaxed if no force is over 0.15 eV/Å. A learned potential proposes how the ions follow a strain or a field, and directions in which it slides are pinned. That can leave one cell's modulus a fifth too high. The moduli are Voigt's averages, an upper bound. Neighbours are counted within 0.4 Å of the sum of their covalent radii but not across four-membered rings, and their means are over the atoms. The mean bond length averages each kind of bond's median. The formation energy is from the elements' crystals and molecules, whose runs had their own cutoff and k-meshes, with no correction. The electrons' responses are plain r²SCAN's. The spectrum is of independent electrons on a finer mesh, with the empty bands raised by HSE06's shift. Tauc's line is fitted where α is 100,000 to 400,000 per cm. The index is at 1550 nm, from that spectrum alone. The index leaves out the defects' absorption, below the Tauc gap or under 0.25 eV in r²SCAN. A nearly gapless cell's index can be a fifth from the others'.", "check_against_measurements": {"summary": "Against measurements on chalcogenide films and glasses, this method's mean error, and its root-mean-square error in a change, were: density 3% low and 4% (32 cases, and 1 with no value); Young's modulus 14% low and 20% (32 cases); index 7% high and 11% (18 cases); dielectric constant κ 4% high and 24% (8 cases, and 2 with no value); Tauc gap 22% low and 29% (27 cases). Over amorphous materials of all sorts, they were 1% high and 2% for 50 bond lengths, and 1% high and 13% for 53 coordination numbers. Between like materials the Tauc gap did no better than predicting no change. There were too few cases to judge dielectric constant κ. No formation energy or thermal conductivity was compared.", "properties": {"density": {"bar": "met", "least_change_taken_as_resolved": "10%"}, "Young's modulus": {"bar": "missed, with an error in a change of 20%, against a bar of 13% and 44% for predicting no change", "least_change_taken_as_resolved": "22%"}, "refractive index": {"bar": "missed, with an error in a change of 11%, against a bar of 3.5% and 22% for predicting no change", "least_change_taken_as_resolved": "13%"}, "mean bond length": {"bar": "missed, with an error in a change of 2.7% among films, against a bar of 2% and 22% for predicting no change", "least_change_taken_as_resolved": "4%"}, "mean coordination number": {"bar": "missed, with an error in a change of 13% (15% among films), against a bar of 10% and 69% for predicting no change", "least_change_taken_as_resolved": "17%"}}, "failed": {"Tauc gap, between like materials": "an error in a change of 29%, against a bar of 9% and 24% for predicting no change"}}, "atoms_in_the_cell": {"Ge": 26, "Se": 35, "Te": 39}, "density_g_per_cm3": 4.984, "youngs_modulus_gpa": 19.314, "mean_coordination": 2.6, "mean_bond_length_angstrom": 2.55, "formation_energy_ev_per_atom": -0.053, "bulk_modulus_gpa": 15.3, "shear_modulus_gpa": 7.488, "failures": [], "structure_from_the_learned_potential": {"cubic_cell_side_angstrom": 14.756, "positions_angstrom": {"Ge": [[5.821, 7.944, 12.038], [11.935, 0.762, 14.298], [9.415, 6.86, 10.046], [1.674, 11.975, 0.396], [14.27, 2.692, 0.68], [2.367, 12.318, 6.501], [3.01, 1.442, 6.459], [5.112, 13.711, 8.603], [12.931, 5.373, 5.145], [12.1, 5.814, 1.562], [10.45, 0.562, 7.788], [1.697, 3.506, 9.242], [9.931, 3.613, 14.228], [2.669, 2.678, 1.13], [12.71, 4.798, 8.882], [2.493, 14.3, 2.962], [2.54, 10.666, 2.318], [5.176, 12.215, 13.302], [11.804, 7.965, 7.474], [13.106, 12.114, 13.546], [11.937, 14.136, 10.797], [8.891, 8.707, 13.479], [14.651, 7.845, 2.999], [14.569, 10.552, 7.669], [3.742, 9.981, 9.005], [10.005, 2.367, 11.243]], "Se": [[1.453, 0.306, 5.013], [10.284, 4.732, 9.186], [1.432, 2.17, 13.944], [12.3, 1.11, 9.195], [13.19, 3.634, 6.804], [9.9, 8.744, 8.636], [10.969, 6.597, 5.72], [12.694, 9.831, 6.344], [0.964, 3.159, 2.636], [3.724, 12.326, 3.557], [3.319, 3.95, 10.986], [4.124, 0.931, 1.986], [0.006, 10.565, 14.228], [10.26, 0.007, 12.412], [0.197, 6.573, 5.022], [11.82, 3.484, 12.8], [9.976, 9.526, 0.652], [1.874, 1.219, 8.554], [6.43, 14.08, 12.384], [6.824, 7.746, 14.162], [1.735, 5.025, 7.468], [2.922, 12.99, 13.348], [8.192, 3.365, 12.662], [0.61, 13.767, 1.614], [13.448, 7.034, 8.893], [12.39, 8.018, 2.332], [8.872, 0.412, 4.781], [3.141, 12.453, 9.068], [5.007, 0.144, 6.533], [3.646, 7.241, 12.695], [9.863, 5.723, 0.733], [14.138, 10.29, 10.03], [12.277, 4.109, 3.248], [8.823, 10.609, 12.036], [14.727, 12.76, 6.986]], "Te": [[4.348, 4.616, 0.591], [10.92, 13.793, 3.573], [5.475, 2.978, 10.01], [6.763, 6.621, 9.949], [5.329, 9.394, 4.802], [4.881, 7.028, 6.185], [7.432, 12.626, 8.168], [14.308, 3.761, 10.712], [11.706, 13.042, 0.748], [7.273, 12.302, 4.31], [11.193, 11.907, 9.611], [2.051, 9.446, 6.871], [12.791, 0.765, 4.575], [10.523, 2.212, 5.676], [7.625, 6.428, 6.211], [6.32, 2.736, 4.852], [1.671, 9.674, 10.976], [2.441, 7.014, 10.456], [9.365, 10.46, 4.389], [8.415, 8.676, 2.572], [6.361, 10.104, 7.486], [6.688, 3.228, 1.015], [7.515, 13.446, 1.831], [0.269, 10.348, 3.546], [13.96, 5.388, 14.526], [10.406, 6.868, 12.399], [11.588, 10.328, 12.347], [1.363, 6.932, 1.045], [7.54, 4.66, 3.239], [7.721, 3.739, 7.115], [6.323, 11.228, 0.632], [8.234, 0.983, 9.056], [14.19, 13.991, 12.051], [10.002, 1.725, 1.2], [10.859, 12.882, 6.978], [3.882, 8.499, 2.106], [3.685, 3.941, 5.956], [5.918, 10.508, 11.344], [4.647, 0.41, 10.84]]}}, "structure_relaxed_by_dft": {"cubic_cell_side_angstrom": 14.748, "positions_angstrom": {"Ge": [[5.856, 7.749, 11.984], [11.957, 0.783, 14.309], [9.432, 6.876, 9.93], [1.751, 11.883, 0.402], [14.283, 2.866, 0.749], [2.426, 12.157, 6.474], [2.943, 1.453, 6.416], [5.066, 13.671, 8.633], [12.978, 5.38, 5.114], [12.098, 5.926, 1.595], [10.412, 0.51, 7.951], [1.606, 3.504, 9.223], [9.942, 3.686, 14.277], [2.738, 2.793, 1.119], [12.71, 4.844, 8.838], [2.562, 14.347, 2.898], [2.673, 10.69, 2.344], [5.136, 12.176, 13.276], [11.81, 7.984, 7.396], [13.165, 12.072, 13.72], [11.931, 14.05, 10.91], [8.879, 8.745, 13.352], [14.698, 7.923, 3.019], [14.532, 10.565, 7.667], [3.666, 9.825, 9.127], [10.07, 2.418, 11.272]], "Se": [[1.427, 0.32, 4.912], [10.305, 4.723, 9.141], [1.439, 2.226, 13.99], [12.347, 0.975, 9.262], [13.291, 3.67, 6.798], [9.848, 8.739, 8.475], [10.992, 6.553, 5.691], [12.701, 9.856, 6.279], [1.055, 3.369, 2.641], [3.888, 12.428, 3.457], [3.177, 3.878, 11.057], [4.193, 1.047, 1.996], [0.024, 10.471, 14.38], [10.248, 0.001, 12.463], [0.245, 6.604, 5.015], [11.835, 3.509, 12.855], [9.958, 9.652, 0.484], [1.731, 1.238, 8.469], [6.297, 14.082, 12.364], [6.888, 7.622, 14.095], [1.767, 5.084, 7.53], [2.8, 12.548, 13.069], [8.225, 3.436, 12.665], [0.72, 13.754, 1.508], [13.427, 7.08, 8.88], [12.412, 8.121, 2.426], [8.822, 0.38, 4.923], [3.114, 12.341, 9.062], [4.908, 0.107, 6.541], [3.618, 7.278, 12.613], [9.868, 5.816, 0.757], [13.987, 10.253, 9.987], [12.295, 4.136, 3.209], [8.485, 10.557, 11.807], [0.042, 12.743, 6.881]], "Te": [[4.489, 4.615, 0.387], [10.873, 13.941, 3.608], [5.329, 2.879, 10.153], [6.778, 6.629, 9.742], [5.393, 9.421, 4.89], [4.925, 7.027, 6.176], [7.443, 12.666, 8.084], [14.225, 3.779, 10.711], [11.714, 13.073, 0.855], [7.376, 12.465, 4.152], [11.116, 11.813, 9.776], [2.014, 9.344, 6.977], [12.721, 0.889, 4.813], [10.449, 2.225, 5.866], [7.603, 6.195, 6.338], [6.227, 2.629, 4.742], [1.49, 9.497, 10.967], [2.5, 6.891, 10.317], [9.467, 10.616, 4.171], [8.365, 8.783, 2.487], [6.353, 10.108, 7.562], [6.785, 3.235, 0.985], [7.58, 13.47, 1.609], [0.431, 10.391, 3.658], [13.955, 5.61, 14.531], [10.406, 6.901, 12.284], [11.643, 10.386, 12.481], [1.422, 7.056, 1.039], [7.511, 4.611, 3.31], [7.547, 3.427, 7.184], [6.399, 11.187, 0.54], [8.133, 0.912, 9.124], [14.215, 13.881, 12.139], [10.047, 1.767, 1.256], [10.698, 12.827, 7.09], [3.969, 8.515, 2.129], [3.706, 3.912, 5.894], [5.909, 10.378, 11.307], [4.405, 0.359, 10.889]]}}, "run_times": ["melt and quench on a learned NEP in LAMMPS, and an anneal on PET-MAD-S 1.6, 6 runs (100 atoms): 1,046 to 1,864 s each on 4 vCPUs (AMD EPYC).", "r²SCAN+rVV10 relaxation in VASP, 6 runs (100 atoms): 862 to 1,329 s each on 16 vCPUs (AMD EPYC, Intel Xeon).", "r²SCAN response to a field in VASP, with no result, 3 runs: 167 to 11,402 s each on 16 vCPUs (AMD EPYC, Intel Xeon).", "r²SCAN+rVV10 elastic constants in VASP, 6 runs (100 atoms): 848 to 1,336 s each on 16 vCPUs (AMD EPYC, Intel Xeon).", "HSE06 levels in VASP, 4 runs (100 atoms): 193 to 292 s each on 16 vCPUs (AMD EPYC, Intel Xeon).", "r²SCAN optical spectrum in VASP, 4 runs (100 atoms): 697 to 1,085 s each on 16 vCPUs (AMD EPYC, Intel Xeon).", "r²SCAN response to a field in VASP (100 atoms): 1,621 s on 16 vCPUs (Intel Xeon).", "r²SCAN+rVV10 force constants in VASP (100 atoms): 823 s on 16 vCPUs (Intel Xeon)."]}